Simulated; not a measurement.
{"formula": "TbH3", "space_group": "P-3c1", "property": "surface energy and work function", "of": {"face": "(1 0 -1 1)", "termination": "2 H, with H at 0.33 Å and Tb at 0.62 Å beneath it as cut"}, "method": {"name": "r²SCAN on a slab", "program": "our DFT code", "known_error": "In our r²SCAN tests, work functions were 0.2 eV too low on average and up to 0.7 (37 faces of 16 crystals), and five elements' mean surface energies within 21% of measurement; compounds' are untested."}, "notes": ["The surface stress is rough: in our test on one face of a metal, it went from 0.8 to 1.9 N/m with the mesh and the thickness.", "The cut isn't flat, but goes round some atoms.", "The slab is bare and stoichiometric. A learned potential (PET-OMat) chose its cut and starting positions, from which r²SCAN relaxed it. A reconstruction may have been missed, and no other thickness was tried.", "The remaining notes are on the crystal's structure and ground state.", "Tb is calculated as trivalent, with its 4f electrons held in the core, so their moment and levels are left out. Its PAW file is pslibrary's, regenerated with an added f projector that was set by agreement with VASP."], "caution": "Some of these results are doubtful; see the notes after them.", "structure": {"cell": {"a": 6.362, "c": 6.635}, "sites": [["Tb", "6f", 0.3372, 0, 0.25], ["H", "2a", 0, 0, 0.25], ["H", "4d", "1/3", "2/3", 0.1869], ["H", "12g", 0.0309, 0.352, 0.9087]], "relaxed_in": "r²SCAN", "starting_structure": "a calculated one from the Materials Project", "slab": {"atoms": 72, "thickness_A": 12.7, "surface_cell": {"a": 6.36, "b": 9.19, "gamma": 69.8}}}, "values": {"surface_energy_J_per_m2": 1.13, "work_function_eV": null, "tensile_surface_stress_averaged_over_directions_N_per_m": 0.7, "outer_atoms_move_out_from_slab_middle_A": {"H": {"least": -0.3, "greatest": 0.06}}}, "ground_state": {"method": "r²SCAN", "program": "our DFT code", "energy_above_hull_meV_per_atom": 0, "magnetic_order_without_4f_moments": "none"}, "notes_on_the_results": {"notes": ["The crystal has next to no gap, but the slab has one of 1.34 eV, and its Fermi level is taken at the middle of that. So its levels are unreliable, and aren't given as values.", "The cut breaks 32.8 Tb–H (2.15 to 2.52 Å) and 14.6 Tb–Tb (3.65 to 3.72 Å) bonds per nm², besides 3.6 H–H (2.13 Å) contacts, for the two new faces together.", "The remaining notes are on the crystal's structure and ground state.", "The ground state's bands, in r²SCAN, touch or overlap only slightly, and that functional can close a real gap."]}, "run_times": {"this_property": ["The learned potential PET-OMat, first guess at the structure, which DFT may not use (24 atoms): 9 s on 4 vCPUs (Intel Xeon).", "The learned potential PET-OMat, screening and relaxations of candidate slabs, 4 runs: from 2.7 min (at most 112 atoms, 1 face) to 7.4 min (at most 112 atoms, 10 faces) on 16 vCPUs (AMD EPYC), summing to 18 min.", "Our DFT code, r²SCAN relaxation in a fixed cell, 3 runs (cell with vacuum): from 14 s (48 atoms, 36 k-points, 5 steps) to 50 s (72 atoms, 24 k-points, 4 steps) on 16 vCPUs (AMD EPYC), summing to 89 s.", "Our DFT code, r²SCAN single point, 6 runs: from 13 s (48 atoms, 81 k-points, cell with vacuum) to 83 s (72 atoms, 54 k-points, cell with vacuum) on 16 vCPUs, summing to 3.4 min.", "Our DFT code, r²SCAN single point with band energies, 3 runs (cell with vacuum): from 20 s (48 atoms, 81 k-points, bands at 8 k-points) to 54 s (72 atoms, 54 k-points, bands at 17 k-points) on 16 vCPUs, summing to 1.8 min.", "Together these used 6.5 vCPU-hours.", "These runs were for 3 cuts of its faces together."]}}